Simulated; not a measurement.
{"formula": "Ba4B11O20F", "space_group": "Cmc2_1", "property": "relaxed structure and ground state", "method": {"name": "SCAN", "program": "VASP 6.6.1", "in_general": "The crystal is relaxed with density functional theory in VASP, a plane-wave PAW code, using SCAN, a meta-GGA functional, with spin. DFT starts from a learned potential's guess (PET-MAD or PET-OMat) where that lies near the starting structure, and from the starting structure too where the guess goes far. A few collinear magnetic orders are tried wherever a moment survives, and the relaxation keeps the starting symmetry unless such an order lowers it. All this is at 0 K, for perfectly ordered crystals, without zero-point energy, spin–orbit coupling, a Hubbard U or long-range dispersion forces. VASP gives the energies, forces and stresses, and our own optimiser moves the atoms and the cell, with the stress corrected for the finite cutoff."}, "values": {"volume_Å3_per_atom": 12.05, "density_g_per_cm3": 3.86, "formation_energy_eV_per_atom": -2.93, "band_gap_eV": 5.55, "least_direct_gap_eV": 5.55, "magnetic_order": "none"}, "structure": {"cell": {"a": 18.791, "b": 10.717, "c": 8.617}, "sites": [["Ba", "4a", 0, 0.0843, 0], ["Ba", "4a", 0, 0.3285, 0.3704], ["Ba", "8b", 0.1729, 0.2523, 0.7043], ["B", "4a", 0, 0.328, 0.7809], ["B", "8b", 0.0653, 0.4163, 0.0131], ["B", "8b", 0.1484, 0.2532, 0.1041], ["B", "8b", 0.163, 0.0992, 0.3154], ["B", "8b", 0.1798, 0.0317, 0.0501], ["B", "8b", 0.19, 0.4666, 0.03], ["O", "4a", 0, 0.2424, 0.6676], ["O", "4a", 0, 0.4756, 0.0565], ["O", "8b", 0.0631, 0.3689, 0.8496], ["O", "8b", 0.0803, 0.3124, 0.1164], ["O", "8b", 0.1223, 0.4883, 0.521], ["O", "8b", 0.1427, 0.1433, 0.0038], ["O", "8b", 0.1529, 0.0794, 0.4698], ["O", "8b", 0.1655, 0.0012, 0.2154], ["O", "8b", 0.1723, 0.2182, 0.2631], ["O", "8b", 0.2032, 0.3404, 0.039], ["O", "8b", 0.2434, 0.4477, 0.5289], ["F", "4a", 0, 0.0892, 0.2962]], "relaxed_in": "SCAN", "starting_structure": "a measured one from the Crystallography Open Database", "before_relaxation": {"space_group": "Cmc2_1", "cell": {"a": 18.811, "b": 10.715, "c": 8.603}, "sites": [["Ba", "4a", 0, 0.0865, 0], ["Ba", "4a", 0, 0.3266, 0.3717], ["Ba", "8b", 0.1743, 0.2508, 0.7132], ["B", "4a", 0, 0.3301, 0.7835], ["B", "8b", 0.0645, 0.4166, 0.0134], ["B", "8b", 0.1469, 0.2542, 0.1118], ["B", "8b", 0.1617, 0.0993, 0.3238], ["B", "8b", 0.1805, 0.0322, 0.059], ["B", "8b", 0.1903, 0.4664, 0.0361], ["O", "4a", 0, 0.2413, 0.6697], ["O", "4a", 0, 0.4785, 0.0554], ["O", "8b", 0.0621, 0.3686, 0.8509], ["O", "8b", 0.079, 0.3133, 0.1162], ["O", "8b", 0.1223, 0.4896, 0.5211], ["O", "8b", 0.143, 0.1431, 0.0106], ["O", "8b", 0.1534, 0.0794, 0.4788], ["O", "8b", 0.1665, 0.0025, 0.2238], ["O", "8b", 0.168, 0.2201, 0.2725], ["O", "8b", 0.2033, 0.3413, 0.0495], ["O", "8b", 0.2431, 0.4474, 0.5357], ["F", "4a", 0, 0.0881, 0.2976]]}}, "measured": ["Measured at an unlisted temperature: a = 18.811 Å, b = 10.715 Å and c = 8.603 Å (Wu et al., Journal of the American Chemical Society, 2013; COD 4119492). The relaxed volume is 0.1% larger. In the measured cell, the relaxed fractional coordinates put every atom within 0.10 Å of its measured place."], "notes_on_the_results": {"notes": ["Relaxed Ba₄B₁₁O₂₀F: space group Cmc2_1, 72 atoms in the primitive cell, 12.05 Å³ per atom, 3.86 g/cm³", "Neighbours: Ba1 has 2 F at 2.55 and 2.56 Å and 7 O at 2.76 to 3.38 Å [2 more O at 3.52 Å]. Ba2 has 7 O (4 at 2.64 to 2.72 and 3 at 3.13 to 3.15 Å) and 1 F at 2.64 Å [2 more O at 3.46 Å]. Ba3 has 10 O at 2.72 to 3.27 Å [3 more O at 3.82 to 3.93 Å]. B1, B4 and B6 have 3 O at 1.34 to 1.40 Å. B2, B3 and B5 have 4 O at 1.43 to 1.50 Å. O1 has 1 B at 1.34 Å and 4 Ba (1 at 2.72, 2 at 3.27 and 1 at 3.33 Å). O2 and O4 have 2 B at 1.43 to 1.45 Å (118° apart) and 2 Ba (1 at 2.64 to 2.66 and 1 at 3.04 to 3.13 Å). O3, O7, O8, O9 and O11 have 2 B at 1.36 to 1.50 Å (116 to 128° apart) and 1 Ba at 2.72 to 2.97 Å. O5 and O10 have 2 B at 1.36 to 1.50 Å (116 to 121° apart) and 2 Ba at 2.90 to 3.15 Å. O6 has 2 B at 1.44 and 1.46 Å (118° apart) and 2 Ba at 2.76 and 2.89 Å. F has 3 Ba (1 at 2.55, 1 at 2.56 and 1 at 2.64 Å). The shortest Ba–B distance is 3.22 Å.", "DFT ends in this structure both from the starting structure and from a learned potential's guess.", "Formation energy: −2.930 eV per atom, from bcc Ba (space group Im-3m), α-rhombohedral B (space group R-3m), O₂ molecules and F₂ molecules.", "Magnetism: no moments survive from a start with parallel spins.", "Band gap (SCAN): 5.55 eV, direct, at Γ. The valence bands are as high at a point near k = (0, 0, 0.25), to within 0.01 eV. Here k is in the reciprocal axes of the conventional cell."]}, "run_times": {"this_calculation": ["The learned potential PET-MAD, first guess at the structure, which DFT may not use (72 atoms): 32 s on 4 vCPUs (AMD EPYC).", "VASP, SCAN single point, 3 runs (72 atoms): from 11 min (9 k-points, spin-polarised, light settings) to 22 min (36 k-points) on 16 vCPUs, summing to 48 min.", "The learned potential PET-OMat, finite-difference Hessian to precondition DFT's relaxation, 2 runs (72 atoms): 31 to 34 s each on 4 vCPUs (Intel Xeon).", "VASP, SCAN relaxation, 2 runs (72 atoms): 71 min (6 k-points, 14 steps) and 91 min (9 k-points, 17 steps) on 16 vCPUs.", "VASP, SCAN single point with band energies (72 atoms, 16 k-points, bands at 51 k-points): 82 min on 16 vCPUs (Intel Xeon).", "Together these used 78 vCPU-hours."]}}